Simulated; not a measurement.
{"formula": "Ti2MoCo", "space_group": "Fm-3m", "property": "plasma frequency and Fermi velocity", "method": {"name": "r²SCAN", "program": "The DFT code and BoltzTraP2 26.3.1", "known_error": "In our tests on 28 metals, its plasma frequencies missed the measured ones by 13% in the median and were mostly too high, most of all in the magnets Fe and FeSn, at 1.7 and 2.6 times the measured."}, "notes": ["BoltzTraP2 interpolated the bands from 286 irreducible k-points. The sums over the Fermi surface are at 300 K, without spin–orbit coupling. The plasma frequency is Drude's, unscreened. All electrons are taken to have one mean free path λ, which isn't calculated. Correlations that make electrons heavier are left out.", "These are the figures of the magnetic order that is given, and can change much with that order.", "The remaining notes are on the crystal's structure and ground state.", "r²SCAN puts the magnetic metals Cr, Fe and Co too low in energy beside many of their compounds, so one that has been made can seem unstable, most of all where that element is among its competing phases."], "caution": "The crystal's structure or ground state is in some doubt; see the notes after the results.", "structure": {"cell": {"a": 6.098}, "sites": [["Ti", "8c", 0.25, 0.25, 0.25], ["Mo", "4a", 0, 0, 0], ["Co", "4b", 0.5, 0.5, 0.5]], "relaxed_in": "r²SCAN", "starting_structure": "a calculated one from the Open Quantum Materials Database"}, "values": {"plasma_frequency_eV": 5.09, "rms_fermi_velocity_1e5_m_per_s": 3.72, "resistivity_times_mean_free_path_1e-16_ohm_m2": 8.67, "spin_polarisation_of_current_percent": 0}, "ground_state": {"method": "r²SCAN", "program": "dft", "energy_above_hull_meV_per_atom": 66, "magnetic_order": "ferromagnetic", "kind_of_order_is_decided_in_this_method": false}, "notes_on_the_results": {"notes": ["The mean plasma frequency is 3.60 eV for the majority spin and 3.60 eV for the minority spin, which add in squares. In these sums the two spins have 0.27 and 0.75 states per eV and atom, with root-mean-square velocities of 5.13 and 3.07 × 10⁵ m/s. With one relaxation time, the current's spin polarisation is 0%.", "The remaining notes are on the crystal's structure and ground state.", "The magnetic order is undecided, since the lowest states are too close to rank with confidence. DFT often gives a metal weak moments that the real one lacks, so this one's may not be real."]}, "run_times": {"this_property": ["r²SCAN single point with band energies, 5 runs (4 atoms, 16×16×16 k-mesh, spin-polarised): from 21 s (bands at 56 k-points) to 31 s (bands at 320 k-points) on 4 vCPUs (AMD EPYC), summing to 2.2 min.", "BoltzTraP2, band interpolation and Boltzmann transport, 3 runs (4 atoms, 10 bands): from 10 s (120 irreducible k-points) to 18 s (286 irreducible k-points) on 4 vCPUs, summing to 40 s.", "Together these used 11 vCPU-minutes."]}}